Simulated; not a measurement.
{"material": "amorphous SiO₂/largely crystalline HfO₂ with an oxide layer of 50% Ra and 50% Zr, at 10.9×10¹⁴ cations/cm²", "family": "thinner and thicker dipole layers between amorphous silica and largely crystalline hafnia", "design": {"dopant": "Ra", "codopant": "Zr", "share": 50, "cations": 12}, "added_cations_1e14_per_cm2": {"Ra": 5.44, "Zr": 5.44}, "method": "Learned potentials made this structure. NEP89 quenched the two films, and PET-MAD relaxed them, and then, with every mass set to 25 u, melted the middle of the stack at 5000 K, held it at 3200 K for 4.5 ps, cooled it to 1400 K in 9 ps and then to 100 K, and relaxed it. r²SCAN at 500 eV (PAW, Γ point, dipole correction) then relaxed it for up to 12 steps, towards 0.12 eV/Å. Atoms tagged 0 stayed where the potentials put them, and those tagged 2 moved as one body. The undoped stacks' and crystalline oxides' values were calculated beforehand in the DFT code, with the same PAW files. A threshold shift is the vacuum step of a blank, which is the same stack with a layer of HfO₂, less this stack's. The blank's layer has as many cations as this one. What HSE06 adds to the blank is taken from a blank with eight. No cell was tested for whether bonds still join the silica to the hafnia.", "check_against_measurements": "At this dose the method failed its check. With La, Al and Y, mean shifts from the blank were 0.37 V off, where predicting no shift gives 0.29, though the three came out in the measured order. From the stack with no layer, which wasn't the check's zero, they were 0.20 V off. The measured values were interpolated or scaled from other doses, and the other elements and quantities are unchecked at this one. No measured shift was compared for Ra. No measured shift was compared for Zr.", "limits": "There is no silicon channel, gate metal or fixed charge, and the layer was put at the interface by hand. The potentials have no explicit long-range electrostatics. PET-MAD's energies favour large dipoles more than r²SCAN's do, so it probably exaggerates differences between layers. The slab's free faces can set its gap. The melt's height is fixed by an assumed volume for each oxide, which the added thickness mostly repeats.", "note": "This is one small glass. Its step scatters from glass to glass by 0.6 to 1.2 V, depending on the layer, so only the mean of many is a prediction. A state's shares are as the DFT code divides it among the atoms, and another division would give other shares.", "zero_of_the_shifts": "The blank only adds HfO₂ to HfO₂, which should shift nothing, yet its vacuum step lies 0.41 ± 0.05 V from that of the stack with no layer, for an unknown cause. So the zero of these shifts is unsure by about that much, and those from the blank were mostly more negative than the measured ones.", "threshold_shift_of_all_cells_V": {"mean": -0.946, "standard_error": 0.072, "cells": 127, "mean_from_the_stack_with_no_layer": -0.534}, "r2SCAN": {"vacuum_step_hafnia_less_silica_eV": -0.173, "slab_gap_eV": 3.164, "highest_filled_state_shares": {"O": 0.96, "Si": 0.0, "Hf": 0.03, "Ra": 0.01, "Zr": 0.01}, "lowest_empty_state_shares": {"O": 0.35, "Si": 0.03, "Hf": 0.0, "Ra": 0.01, "Zr": 0.6}, "threshold_shift_V": -1.631, "largest_force_left_eV_per_angstrom": 0.103, "dopants": {"Ra": {"effective_coordination_number": 5.83, "oxygen_bond_angstrom": 2.816, "share_of_its_oxygens_on_Si": 0.17, "share_of_its_oxygens_on_Hf": 0.86}, "Zr": {"effective_coordination_number": 4.88, "oxygen_bond_angstrom": 2.056, "share_of_its_oxygens_on_Si": 0.36, "share_of_its_oxygens_on_Hf": 0.57}}, "Si_O_Si_bridges": 42, "oxygens_on_one_Si": 12, "O_O_bonds": 0}, "structure_from_the_learned_potentials": {"cell_angstrom": [10.5, 10.5, 31.0], "elements": "O O Si O O O O O O Si Si O Si Si Si O O O Si O O O Si O O O Si Si O O Si O O O Si O Si O O Si O O O O O Si O Si O Si Si O O Si Si Si O O O O O Si O O O O Si Si O O O O Hf Hf O Hf O O Hf O Hf O O Hf Hf O Hf O Hf O O O O O O Hf O O O O O Hf O Hf O O Hf Hf O O Hf O O O O O O O O O Hf O O O O Hf O O Hf Hf Hf O O Hf O Hf Hf O O O O O Hf O O O Ra Ra Zr O Ra Zr Ra O O O O O O O O Ra O O O O Zr Zr O Ra Zr O Zr O", "tags": "100001000111110101000100000111101001000111011101100111001001000100101010111212121111222121222211111122111121212122212122121122121111222222221122111111111111111111111111111111", "positions_angstrom": [[5.357, 4.354, 10.11], [2.27, 1.735, 8.289], [4.449, 5.534, 6.092], [8.019, 7.15, 5.099], [8.524, 3.012, 6.324], [8.638, 4.923, 10.624], [5.318, 6.712, 5.351], [0.569, 9.319, 8.539], [6.514, 10.289, 7.59], [2.646, 0.708, 9.487], [3.131, 6.934, 11.569], [6.073, 8.988, 9.861], [10.495, 1.09, 11.316], [8.228, 5.994, 11.76], [6.81, 8.898, 8.407], [3.23, 9.455, 15.108], [5.598, 1.404, 5.726], [8.342, 9.002, 9.018], [6.651, 0.181, 5.991], [6.735, 7.722, 7.297], [9.37, 0.597, 7.743], [3.54, 0.653, 12.956], [8.494, 4.187, 7.436], [1.124, 5.967, 8.215], [9.398, 8.479, 6.79], [2.342, 7.92, 7.068], [1.857, 1.486, 6.702], [9.742, 3.876, 10.072], [3.966, 1.047, 10.332], [4.411, 7.26, 10.648], [6.704, 5.656, 14.184], [7.057, 4.287, 8.137], [3.413, 5.375, 12.017], [2.818, 5.676, 5.998], [5.484, 4.293, 8.481], [3.963, 3.018, 11.922], [4.62, 2.615, 6.224], [8.17, 0.663, 5.555], [8.886, 5.684, 7.02], [5.819, 7.866, 11.044], [2.987, 7.805, 12.885], [7.611, 6.967, 14.78], [1.88, 10.378, 6.47], [0.591, 4.654, 10.472], [9.81, 2.517, 10.907], [1.648, 5.529, 9.661], [4.791, 5.529, 7.687], [3.949, 4.278, 10.918], [5.866, 8.814, 12.358], [1.972, 9.331, 7.703], [1.638, 6.504, 6.748], [8.114, 9.95, 13.45], [0.518, 9.184, 14.257], [7.266, 7.936, 16.099], [9.27, 1.555, 6.42], [6.573, 7.714, 5.677], [1.878, 6.878, 10.554], [0.367, 1.914, 6.143], [4.869, 4.063, 5.492], [6.011, 1.231, 11.96], [4.868, 2.918, 7.826], [9.285, 6.987, 6.138], [3.149, 9.836, 8.695], [5.958, 8.824, 15.767], [9.59, 3.572, 8.464], [6.321, 9.27, 5.205], [4.381, 1.441, 11.846], [9.541, 9.507, 8.046], [1.328, 0.676, 10.45], [3.066, 2.214, 5.904], [2.932, 4.525, 9.661], [0.346, 6.641, 5.746], [6.61, 7.239, 20.629], [8.333, 4.531, 21.708], [3.017, 5.55, 22.133], [3.151, 0.679, 24.364], [6.578, 0.536, 22.128], [8.401, 9.77, 23.885], [4.995, 9.658, 21.817], [6.65, 7.365, 25.898], [8.622, 5.574, 17.804], [2.046, 4.051, 16.907], [10.042, 3.341, 21.199], [8.429, 9.985, 21.705], [10.15, 5.926, 24.375], [3.147, 4.552, 25.848], [8.404, 3.262, 25.471], [6.65, 8.432, 22.185], [4.902, 8.513, 25.469], [9.985, 4.276, 18.662], [1.402, 7.042, 24.082], [4.899, 1.797, 24.078], [4.901, 7.044, 24.08], [3.149, 9.803, 25.832], [2.861, 6.972, 18.328], [9.865, 7.215, 20.617], [3.48, 8.218, 21.75], [8.27, 1.414, 17.544], [10.053, 8.648, 22.002], [10.1, 5.758, 22.115], [10.149, 7.364, 25.898], [3.151, 5.926, 24.375], [2.145, 2.735, 21.365], [1.314, 4.471, 21.709], [7.486, 3.94, 17.94], [10.163, 0.614, 22.327], [6.65, 5.929, 24.372], [2.15, 1.748, 17.404], [10.155, 2.112, 25.891], [0.564, 1.861, 18.69], [8.401, 8.516, 25.47], [1.89, 5.1, 19.842], [8.406, 4.521, 23.892], [1.405, 1.796, 24.073], [1.396, 9.768, 23.884], [8.218, 5.921, 20.138], [6.653, 9.808, 25.841], [8.957, 0.818, 20.144], [4.906, 9.769, 23.886], [10.156, 4.554, 25.849], [1.645, 9.206, 21.875], [3.151, 2.109, 25.898], [6.729, 5.698, 22.197], [10.104, 6.922, 18.58], [4.896, 4.518, 23.892], [4.9, 3.262, 25.473], [7.424, 3.206, 20.557], [6.651, 4.555, 25.843], [2.604, 8.227, 16.746], [8.753, 2.646, 19.064], [3.2, 6.708, 20.39], [5.434, 8.952, 19.946], [8.399, 7.045, 24.081], [10.153, 0.677, 24.365], [6.651, 2.115, 25.894], [1.401, 8.512, 25.469], [6.651, 0.679, 24.366], [3.153, 7.362, 25.901], [10.15, 9.806, 25.84], [8.402, 1.796, 24.078], [5.072, 6.057, 19.968], [8.3, 8.543, 20.15], [1.404, 3.261, 25.471], [1.401, 4.517, 23.89], [1.587, 1.574, 15.473], [3.252, 0.261, 22.237], [1.658, 5.278, 14.387], [10.049, 9.764, 18.052], [0.616, 1.54, 20.789], [3.998, 2.079, 17.93], [5.866, 0.203, 17.969], [7.335, 10.299, 11.721], [8.634, 2.805, 15.335], [0.498, 1.168, 12.848], [9.205, 0.114, 11.1], [1.36, 10.27, 20.282], [2.198, 10.141, 17.475], [9.705, 5.158, 16.216], [7.635, 5.07, 12.974], [1.335, 7.582, 20.606], [1.146, 7.033, 16.317], [4.856, 3.287, 21.506], [7.048, 6.847, 11.023], [7.162, 7.06, 17.443], [9.258, 7.047, 12.475], [8.619, 8.827, 15.986], [9.258, 8.46, 14.021], [1.873, 0.235, 14.07], [5.392, 6.37, 13.624], [4.907, 4.75, 17.39], [1.106, 5.493, 17.928], [6.553, 4.529, 15.29], [4.567, 8.173, 14.254], [3.837, 6.979, 15.679]]}, "structure_after_r2SCAN": {"cell_angstrom": [10.5, 10.5, 31.0], "elements": "O O Si O O O O O O Si Si O Si Si Si O O O Si O O O Si O O O Si Si O O Si O O O Si O Si O O Si O O O O O Si O Si O Si Si O O Si Si Si O O O O O Si O O O O Si Si O O O O Hf Hf O Hf O O Hf O Hf O O Hf Hf O Hf O Hf O O O O O O Hf O O O O O Hf O Hf O O Hf Hf O O Hf O O O O O O O O O Hf O O O O Hf O O Hf Hf Hf O O Hf O Hf Hf O O O O O Hf O O O Ra Ra Zr O Ra Zr Ra O O O O O O O O Ra O O O O Zr Zr O Ra Zr O Zr O", "tags": "100001000111110101000100000111101001000111011101100111001001000100101010111212121111222121222211111122111121212122212122121122121111222222221122111111111111111111111111111111", "positions_angstrom": [[5.324, 4.356, 10.097], [2.27, 1.735, 8.289], [4.449, 5.534, 6.092], [8.019, 7.15, 5.099], [8.524, 3.012, 6.324], [8.579, 4.792, 10.66], [5.318, 6.712, 5.351], [0.569, 9.319, 8.539], [6.514, 10.289, 7.59], [2.669, 0.705, 9.492], [3.115, 6.911, 11.569], [6.047, 8.914, 9.823], [10.52, 1.017, 11.308], [8.159, 5.878, 11.786], [6.81, 8.898, 8.407], [3.193, 9.361, 15.09], [5.598, 1.404, 5.726], [8.342, 9.003, 9.003], [6.651, 0.181, 5.991], [6.735, 7.722, 7.297], [9.37, 0.597, 7.743], [3.559, 0.604, 12.938], [8.494, 4.187, 7.436], [1.124, 5.967, 8.215], [9.398, 8.479, 6.79], [2.342, 7.92, 7.068], [1.857, 1.486, 6.702], [9.741, 3.838, 10.08], [3.994, 1.053, 10.319], [4.418, 7.192, 10.656], [6.494, 5.543, 14.112], [7.057, 4.287, 8.137], [3.316, 5.33, 11.993], [2.818, 5.676, 5.998], [5.484, 4.293, 8.481], [4.005, 2.991, 11.915], [4.62, 2.615, 6.224], [8.17, 0.663, 5.555], [8.886, 5.684, 7.02], [5.828, 7.805, 11.034], [2.954, 7.814, 12.851], [7.456, 6.766, 14.77], [1.88, 10.378, 6.47], [0.542, 4.692, 10.459], [9.889, 2.453, 10.85], [1.64, 5.522, 9.666], [4.791, 5.529, 7.687], [3.916, 4.25, 10.918], [5.888, 8.776, 12.325], [1.972, 9.331, 7.703], [1.638, 6.504, 6.748], [8.153, 9.799, 13.483], [0.484, 9.154, 14.248], [7.198, 7.757, 16.073], [9.27, 1.555, 6.42], [6.573, 7.714, 5.677], [1.9, 6.89, 10.499], [0.367, 1.914, 6.143], [4.869, 4.063, 5.492], [6.033, 1.183, 11.991], [4.868, 2.918, 7.826], [9.285, 6.987, 6.138], [3.149, 9.836, 8.695], [5.959, 8.736, 15.719], [9.59, 3.572, 8.464], [6.321, 9.27, 5.205], [4.411, 1.406, 11.853], [9.541, 9.507, 8.046], [1.354, 0.62, 10.435], [3.066, 2.214, 5.904], [2.894, 4.474, 9.649], [0.346, 6.641, 5.746], [6.587, 7.117, 20.682], [8.332, 4.413, 21.722], [3.006, 5.42, 22.163], [3.148, 0.542, 24.393], [6.59, 0.408, 22.172], [8.397, 9.633, 23.914], [4.992, 9.534, 21.844], [6.646, 7.228, 25.928], [8.571, 5.525, 17.888], [2.022, 3.936, 17.01], [10.036, 3.236, 21.267], [8.436, 9.896, 21.72], [10.147, 5.789, 24.404], [3.143, 4.415, 25.878], [8.4, 3.124, 25.501], [6.586, 8.276, 22.251], [4.898, 8.376, 25.498], [9.94, 4.195, 18.711], [1.398, 6.905, 24.112], [4.896, 1.66, 24.107], [4.898, 6.907, 24.11], [3.145, 9.666, 25.861], [2.836, 6.88, 18.346], [9.873, 7.118, 20.672], [3.464, 8.114, 21.772], [8.166, 1.31, 17.557], [10.051, 8.55, 22.042], [10.094, 5.655, 22.155], [10.146, 7.227, 25.927], [3.147, 5.788, 24.404], [2.124, 2.615, 21.338], [1.298, 4.329, 21.747], [7.465, 3.878, 17.901], [10.185, 0.495, 22.349], [6.646, 5.792, 24.401], [2.088, 1.671, 17.418], [10.151, 1.975, 25.921], [0.47, 1.773, 18.684], [8.397, 8.379, 25.499], [1.794, 5.048, 19.899], [8.402, 4.384, 23.921], [1.401, 1.659, 24.102], [1.393, 9.631, 23.914], [8.22, 5.819, 20.175], [6.65, 9.671, 25.87], [8.946, 0.729, 20.188], [4.903, 9.632, 23.915], [10.152, 4.417, 25.878], [1.638, 9.134, 21.882], [3.147, 1.972, 25.928], [6.731, 5.559, 22.235], [10.086, 6.858, 18.618], [4.893, 4.381, 23.922], [4.897, 3.124, 25.502], [7.424, 3.101, 20.568], [6.648, 4.418, 25.872], [2.558, 8.111, 16.758], [8.704, 2.534, 19.033], [3.164, 6.59, 20.444], [5.439, 8.834, 19.984], [8.396, 6.908, 24.11], [10.149, 0.54, 24.394], [6.647, 1.978, 25.924], [1.398, 8.375, 25.499], [6.647, 0.542, 24.396], [3.15, 7.225, 25.93], [10.147, 9.669, 25.869], [8.399, 1.659, 24.108], [5.036, 5.957, 20.011], [8.29, 8.432, 20.219], [1.4, 3.124, 25.5], [1.398, 4.38, 23.919], [1.712, 1.584, 15.419], [3.257, 0.155, 22.264], [1.903, 5.038, 14.536], [9.929, 9.667, 18.1], [0.57, 1.434, 20.77], [3.914, 1.934, 17.977], [5.715, 0.03, 17.927], [7.372, 10.234, 11.804], [8.388, 2.884, 15.416], [0.524, 1.104, 12.825], [9.224, 0.054, 11.086], [1.364, 10.185, 20.276], [2.08, 10.047, 17.39], [9.646, 5.132, 16.3], [7.478, 4.945, 12.941], [1.328, 7.517, 20.638], [1.136, 6.921, 16.299], [4.838, 3.135, 21.583], [7.065, 6.794, 10.982], [7.04, 6.92, 17.438], [9.219, 6.88, 12.512], [8.611, 8.561, 15.993], [9.304, 8.279, 14.078], [1.887, 0.18, 14.084], [5.287, 6.351, 13.444], [4.829, 4.681, 17.514], [1.035, 5.403, 17.966], [6.186, 4.405, 15.168], [4.534, 8.114, 14.253], [3.823, 6.886, 15.656]]}, "run_times": ["melt and quench of 2 cells with the learned potential PET-MAD, 64 runs (174 atoms): 2,303 to 6,166 s each on 4 vCPUs (AMD EPYC, Intel Xeon).", "r²SCAN relaxation, 127 runs (174 atoms): 258 to 2,136 s each on 16 vCPUs (AMD EPYC, Intel Xeon).", "HSE06 single point, 4 runs (174 atoms): 678 to 1,135 s each on 16 vCPUs (AMD EPYC)."]}